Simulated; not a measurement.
{"formula": "Na3ScAl2Se6", "space_group": "C2/m", "property": "orbital make-up of the electronic states", "method": {"name": "r²SCAN, with Löwdin's projections of the states", "program": "our DFT code", "known_error": "In our tests on 61 crystals, our DFT code and VASP agreed within 0.05 eV on a centre and 1 point on a share nine times in ten, but another choice of orbitals often changes a share by 10 to 60% of itself, and typically moves a centre by 0.1 eV, or by 0.3 for an early metal's d and 0.7 for a metal's p."}, "notes": ["Our DFT code projects the states on free atoms' orbitals, made orthogonal by Löwdin's method, and our own script averages over energy, so counts and shares are approximate.", "A shell's centre is the mean energy of the middle 80% of its filled states, over all its element's atoms, and its marks are the means around their 10% and 90% points. Its count includes its share of the bonds, so a formally empty shell has one too.", "Energies are from the valence-band top, and states are counted down to −17 eV. A shell may have gaps between its marks, so its centre is a mean and needn't be a level. Weight in a distant band can pull a mark far out, and the centre too.", "The shares of the highest filled and the lowest empty state are means over any states that are degenerate with them. Those within 0.3 eV can differ, since a flatter band nearby can outweigh that state.", "The rest of the states lies in shells that aren't named, such as most elements' outer s, or in no orbital, as between the atoms. Most metals' empty p shells aren't projected on, so their neighbours' counts and shares take in part of that weight.", "The d shell of Sc is wide enough to take in part of the neighbours' states, so its weight in the filled states can be too high.", "These states are calculated without spin–orbit coupling, which would split Se 4p.", "The remaining notes are on the crystal's structure and ground state.", "The gap in r²SCAN is typically 20 to 30% too narrow, by our tests."], "structure": {"cell": {"a": 6.614, "b": 11.459, "c": 7.222, "beta": 107.82}, "sites": [["Na", "2a", 0, 0, 0], ["Na", "4g", 0, 0.337, 0], ["Sc", "2d", 0, 0.5, 0.5], ["Al", "4h", 0, 0.1673, 0.5], ["Se", "4i", 0.2218, 0, 0.7089], ["Se", "8j", 0.244, 0.3261, 0.7093]], "relaxed_in": "r²SCAN", "starting_structure": "a calculated one from the Alexandria database"}, "values": {"filled_shells": {"Sc 3d": {"electrons_per_atom": 1.5, "centre_eV": null, "lower_mark_eV": null, "upper_mark_eV": -0.9}, "Al 3p": {"electrons_per_atom": 1.7, "centre_eV": null, "lower_mark_eV": null, "upper_mark_eV": -1.7}, "Se 4p": {"electrons_per_atom": 4.9, "centre_eV": -2.02, "lower_mark_eV": -4.3, "upper_mark_eV": -0.6}}, "shares_within_0.3_eV_of_the_valence_band_top_percent": {"Se 4p": 93, "Al 3p": 4, "Sc 3d": 1, "the rest": 2}, "shares_within_0.3_eV_of_the_conduction_band_bottom_percent": {"Sc 3d": 63, "Se 4p": 7, "Al 3p": 1, "the rest": 30}, "shares_of_the_highest_filled_state_percent": {"Se 4p": 94, "Al 3p": 5, "the rest": 1}, "shares_of_the_lowest_empty_state_percent": {"Sc 3d": 55, "Se 4p": 7, "the rest": 38}}, "ground_state": {"method": "r²SCAN", "program": "our DFT code", "energy_above_hull_meV_per_atom": 56, "magnetic_order": "none"}, "notes_on_the_results": {"notes": ["Part of Sc 3d lies far down, among the s bands, which pull its lower mark down to −8.5 eV, and can pull its centre too, which comes out at −2.26 eV, so neither is given as a value.", "Part of Al 3p lies far down, among the s bands, which pull its lower mark down to −12.5 eV, and can pull its centre too, which comes out at −6.01 eV, so neither is given as a value."]}, "run_times": {"this_property": ["Our DFT code, r²SCAN single point with density of states (12 atoms, 100 k-points, 800-point k-mesh for the density of states): 36 s on 16 vCPUs (Intel Xeon)."]}}